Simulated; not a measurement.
{"formula": "Lu2O3", "space_group": "P-3m1", "property": "effective masses", "method": {"name": "r²SCAN without spin–orbit coupling or phonons, as the bare bands' conductivity masses, averaged over each edge's carriers at 300 K", "program": "The DFT code and BoltzTraP2 26.3.1", "known_error": "In our tests against HSE06 with spin–orbit coupling, r²SCAN's mean masses were 8% off for the electrons of 12 semiconductors and 13% off for the holes of nine, which were mostly too light."}, "notes": ["A carrier's mass is the harmonic mean over directions.", "The distance to the next band is the least at one k-point, among the states within 0.1 eV of the edge.", "r²SCAN puts lutetium's filled 4f level too high, so it may form the valence top here or mix into it, where a real crystal's doesn't.", "The remaining notes are on the crystal's structure and ground state.", "The gap in r²SCAN is typically 20 to 30% too narrow, by our tests."], "caution": "The crystal's structure or ground state is in some doubt; see the notes after the results.", "structure": {"cell": {"a": 3.566, "c": 5.756}, "sites": [["Lu", "2d", "1/3", "2/3", 0.2494], ["O", "1a", 0, 0, 0], ["O", "2d", "1/3", "2/3", 0.6461]], "relaxed_in": "r²SCAN", "starting_structure": "a calculated one from the Materials Project"}, "values": {"electron_mass_mₑ": 0.44, "electron_masses_by_direction_mₑ": {"in the ab plane": 0.52, "along c": 0.34}, "electron_density_of_states_mass_mₑ": 0.44, "effective_density_of_conduction_states_at_300_K_per_cm3": 7.3e+18, "conduction_bottom_at": "Γ", "distance_to_the_next_conduction_band_eV": 1.26, "hole_mass_mₑ": 1.3, "hole_masses_by_direction_mₑ": {"in the ab plane": 1.9, "along c": 0.76}, "hole_density_of_states_mass_mₑ": 1.3, "effective_density_of_valence_states_at_300_K_per_cm3": 3.7e+19, "valence_top_at": "Γ", "distance_to_the_next_valence_band_eV": 0.35}, "ground_state": {"method": "r²SCAN", "program": "dft", "energy_above_hull_meV_per_atom": 81, "magnetic_order": "none"}, "notes_on_the_results": {"notes": ["The remaining notes are on the crystal's structure and ground state.", "The crystal lies 81 meV per atom above another structure of this formula, a measured one (COD 1537844) in space group Ia-3."]}, "run_times": {"this_property": ["r²SCAN single point with band energies, 5 runs (5 atoms, 196 k-points): from 4 s (bands at 101 k-points) to 8 s (bands at 320 k-points) on 4 vCPUs (AMD EPYC), summing to 32 s.", "BoltzTraP2, band interpolation and Boltzmann transport (5 atoms, 4 bands, 456 irreducible k-points): 12 s on 4 vCPUs (AMD EPYC).", "Together these used 2.9 vCPU-minutes."]}}